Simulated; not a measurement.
{"formula": "BaHo2NiO5", "space_group": "Immm", "property": "refractive index and optical absorption", "method": {"name": "r²SCAN+U by independent particles, moved to HSE06's gap, without excitons, local fields, phonons or spin–orbit coupling", "program": "our DFT code", "known_error": "We have no test on magnets or with 4f electrons held in the core, and in our tests on 54 other crystals with direct gaps over 1.2 eV, it missed the refractive index measured below the gap by 3% on average."}, "notes": ["In a magnet one shift for all transitions is crude, and those within an ion's own shell, which colour many such crystals, are missing. The 4f electrons of Ho are held in the core, so every transition from or to them is missing, and the real crystal can absorb light below these onsets.", "The onsets share the error of HSE06's gap. In our tests on 44 magnetic insulators of 3d metals, HSE06 missed the measured gap, mostly an edge of absorption, by 0.7 eV on average, and was usually too wide.", "The remaining notes are on the crystal's structure and ground state.", "Ho is calculated as trivalent, with its 4f electrons held in the core, so their moment and levels are left out. Its PAW file is pslibrary's, regenerated with an added f projector that was set by agreement with VASP.", "In our tests on oxides of divalent Mn or Ni, the gap in r²SCAN with a U was mostly too narrow, by up to 1.8 eV.", "r²SCAN+U can choose the wrong magnetic order, or give one to a crystal that really has none."], "caution": "Some of these results are doubtful; see the notes after them.", "values": {"refractive_index_at_long_wavelengths": 2.02, "electronic_permittivity": 4.07, "refractive_index_at_589_nm": 2.06, "refractive_index_at_589_nm_by_polarisation": {"along a": 2.05, "along b": 2.04, "along c": 2.08}, "birefringence_at_long_wavelengths": 0.032, "birefringence_at_589_nm": 0.036, "abbe_number": 37, "onset_of_direct_absorption_at_1_per_μm_eV": 4.58, "onset_above_band_gap_eV": 0.93, "onset_of_direct_absorption_at_10_per_μm_eV": 5.06, "direct_absorption_at_589_nm_per_μm": 0, "efficiency_of_an_ideal_solar_cell_0.5_μm_thick_by_direct_absorption_percent": 0.0}, "structure": {"cell": {"a": 3.756, "b": 5.73, "c": 11.287}, "sites": [["Ba", "2a", 0, 0, 0], ["Ho", "4j", 0.5, 0, 0.297], ["Ni", "2c", 0.5, 0.5, 0], ["O", "2d", 0.5, 0, 0.5], ["O", "8l", 0, 0.2398, 0.3497]], "relaxed_in": "r²SCAN+U (U = 2.4 eV on Ni)", "starting_structure": "a measured one from the Crystallography Open Database"}, "ground_state": {"method": "r²SCAN+U", "program": "our DFT code", "energy_above_hull_meV_per_atom": 9, "magnetic_order_without_4f_moments": "antiferromagnetic"}, "notes_on_the_results": {"notes": ["Every transition is moved up by 0.91 eV, which makes the least direct gap 3.88 eV, as in HSE06. The band gap in HSE06 is 3.65 eV, and without phonons nothing is absorbed between the two.", "The transition across r²SCAN+U's least direct gap is forbidden or nearly so: its Kane energy 2|p|²/m is under 0.01 eV. No transition at that point up to 3.0 eV higher has a mean Kane energy of 1 eV.", "Direct absorption that is under 1 per μm, but can still matter in a thick piece, begins at the least direct gap of 3.88 eV.", "Some polarisation reaches 1 per μm at 4.46 eV, and at 4.65 eV all of them do, a spread of 0.19 eV. By axis, it is first reached at 4.46 eV along a, 4.62 eV along b and 4.60 eV along c.", "Up to 11 eV, the mean ε₂, smoothed, has peaks of 1.5 at 5.2 eV, 5.1 at 8.3 eV and 5.7 at 9.5 eV.", "The order of its spins splits polarisations that the given structure makes alike, so the spread of the onsets is unsure, and the birefringence may owe something to that order."]}, "run_times": {"this_property": ["Our DFT code, HSE06 single point with band energies (18 atoms, 30 k-points, bands at 4 k-points, spin-polarised): 4.2 min on 16 vCPUs (AMD EPYC).", "Our DFT code, r²SCAN+U single point with independent-particle optics, 2 runs (18 atoms, 200 k-points, spin-polarised): 38 s (1 k-point for the optics, 69 empty bands) and 19 min (93 empty bands) on 16 vCPUs (AMD EPYC).", "Together these used 6.3 vCPU-hours."]}}